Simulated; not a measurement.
{"formula": "ZnBeSe2", "space_group": "Cm", "property": "effective masses", "method": {"name": "r²SCAN without spin–orbit coupling or phonons, as the bare bands' conductivity masses, averaged over each edge's carriers at 300 K", "program": "The DFT code and BoltzTraP2 26.3.1", "known_error": "In our tests against HSE06 with spin–orbit coupling, r²SCAN's mean masses were 8% off for the electrons of 12 semiconductors and 13% off for the holes of nine, which were mostly too light."}, "notes": ["A carrier's mass is the harmonic mean over directions.", "The distance to the next band is the least at one k-point, among the states within 0.1 eV of the edge.", "The remaining notes are on the crystal's structure and ground state.", "The gap in r²SCAN is typically 20 to 30% too narrow, by our tests."], "structure": {"cell": {"a": 14.188, "b": 3.81, "c": 6.641, "beta": 117.47}, "sites": [["Zn", "2a", 0, 0, 0], ["Zn", "2a", 0.2423, 0, 0.9102], ["Be", "2a", 0.4933, 0, 0.4895], ["Be", "2a", 0.7495, 0, 0.4188], ["Se", "2a", 0.0499, 0, 0.6962], ["Se", "2a", 0.3108, 0, 0.3231], ["Se", "2a", 0.5685, 0, 0.2525], ["Se", "2a", 0.8082, 0, 0.7921]], "relaxed_in": "r²SCAN", "starting_structure": "a calculated one from the Alexandria database"}, "values": {"electron_mass_mₑ": 0.27, "electron_masses_by_direction_mₑ": {"along b": 0.22, "at 5° from the normal to the ab plane": 0.24, "at 5° from a": 0.41}, "electron_density_of_states_mass_mₑ": 0.25, "effective_density_of_conduction_states_at_300_K_per_cm3": 3.1e+18, "conduction_bottom_at": "Γ", "distance_to_the_next_conduction_band_eV": 0.15, "hole_mass_mₑ": 0.74, "hole_masses_by_direction_mₑ": {"along b": 0.39, "at 15° from a": 1.2, "at 15° from the normal to the ab plane": 1.5}, "hole_density_of_states_mass_mₑ": 0.94, "effective_density_of_valence_states_at_300_K_per_cm3": 2.3e+19, "valence_top_at": "Γ", "distance_to_the_next_valence_band_eV": 0.01}, "ground_state": {"method": "r²SCAN", "program": "dft", "energy_above_hull_meV_per_atom": 36, "magnetic_order": "none"}, "run_times": {"this_property": ["r²SCAN single point with band energies (8 atoms, 60 k-points, bands at 112 k-points): 15 s on 4 vCPUs (AMD EPYC).", "r²SCAN single point with band energies, 4 runs (8 atoms, 60 k-points): from 9 s (bands at 285 k-points) to 12 s (bands at 320 k-points) on 16 vCPUs (AMD EPYC), summing to 40 s.", "BoltzTraP2, band interpolation and Boltzmann transport (8 atoms, 5 bands, 632 irreducible k-points): 9 s on 4 vCPUs (AMD EPYC).", "Together these used 12 vCPU-minutes."]}}